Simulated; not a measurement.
{"formula": "K2BeVSe4", "space_group": "Fddd", "property": "relaxed structure and formation energy", "method": {"name": "r²SCAN+rVV10", "program": "dft"}, "notes": ["A learned potential took the relaxation's first steps, and DFT finished it. No distortion of lower symmetry was looked for, except any that an order of spins or orbitals brings, so the crystal may be unstable against one.", "The hull is built from a list of measured and predicted phases of these elements, in the same method. Most of those were relaxed by a learned potential and then loosely by DFT, which in a few left the potential's cell as it was.", "In our tests the cohesive energies of 22 transition metals missed by 0.4 eV per atom on average, and a compound carries its elements' errors in proportion.", "The states at the Fermi level are averaged over about 0.1 eV.", "The formation energy is relative to bcc K, hcp Be, bcc V and trigonal Se.", "Our list of phases has no other structure of this formula, so none was compared.", "Without a U, r²SCAN+rVV10 can turn an insulating sulfide or selenide with moments into a metal, as r²SCAN did GaV₄S₈ in our tests, though most such metals had no gap in HSE06 either.", "r²SCAN+rVV10 can give a metal moments that are too large, or that the real one lacks, and can choose the wrong order."], "caution": "Some of these results are doubtful; see the notes after them.", "structure": {"origin_choice": 2, "cell": {"a": 5.594, "b": 13.135, "c": 23.367}, "sites": [["K", "16g", 0.125, 0.125, 0.305], ["Be", "8a", 0.125, 0.125, 0.125], ["V", "8b", 0.125, 0.125, 0.625], ["Se", "32h", 0.1134, 0.2773, 0.4297]], "relaxed_in": "r²SCAN+rVV10", "before_relaxation": {"source": "a calculated one from the Alexandria database", "space_group": "Fddd", "origin_choice": 2, "cell": {"a": 5.639, "b": 13.564, "c": 23.937}, "sites": [["K", "16g", 0.125, 0.125, 0.3055], ["Be", "8a", 0.125, 0.125, 0.125], ["V", "8b", 0.125, 0.125, 0.625], ["Se", "32h", 0.1128, 0.2797, 0.4286]]}}, "values": {"formation_energy_eV_per_atom": -1.11, "energy_above_hull_meV_per_atom": 54, "cohesive_energy_eV_per_atom": 3.79, "band_gap_eV": 0.0, "states_at_fermi_level_per_eV_per_atom": 0.31, "unenhanced_sommerfeld_coefficient_mJ_per_K2_per_mol_of_atoms": 0.73, "density_g_per_cm3": 3.51, "volume_Å3_per_atom": 26.83, "magnetic_order": "ferromagnetic", "kind_of_order_is_decided_in_this_method": false, "net_moment_μB_per_formula_unit": 1.0, "dimensions_of_bonding": 3, "is_polar": false, "nearest_neighbours_Å": {"Be–Se": 2.25, "V–Se": 2.33, "K–Se": 3.4}, "neighbours": {"K": "8 Se at 3.40 to 3.53 Å", "Be": "4 Se at 2.25 Å and 2 V at 2.80 Å [BeSe₄ tetrahedron]", "V": "4 Se at 2.33 Å and 2 Be at 2.80 Å [VSe₄ tetrahedron, angles 102 to 113°]", "Se": "1 Be at 2.25 Å, 1 V at 2.33 Å and 4 K at 3.40 to 3.53 Å"}, "shortest_distances_of_other_pairs_Å": {"K–Be": 3.93, "K–V": 3.93}, "lowest_mixture_of_other_formulas": [{"formula": "K3VSe4", "space_group": "Pnma", "share_of_atoms": 0.571, "formation_energy_eV_per_atom": -1.254, "structure_is_from": "Alexandria"}, {"formula": "K2Be3Se4", "space_group": "P2/c", "share_of_atoms": 0.161, "formation_energy_eV_per_atom": -1.125, "structure_is_by_analogy": true}, {"formula": "BeSe", "space_group": "F-43m", "share_of_atoms": 0.143, "formation_energy_eV_per_atom": -0.943, "structure_is_from": "the Materials Project"}, {"formula": "V3Se4", "space_group": "C2/m", "share_of_atoms": 0.125, "formation_energy_eV_per_atom": -1.055, "structure_is_from": "the Materials Project"}], "energy_above_that_mixture_meV_per_atom": 54}, "notes_on_the_results": {"notes": ["Through its 4 Se, Be shares edges with 2 V. Through its 4 Se, V shares edges with 2 Be. That count leaves out K.", "The magnetic order is undecided, since the lowest states are too close to rank with confidence."], "on_the_method": {"known_error": "On compounds with a large volume per atom in our tests, it missed measured formation enthalpies by 0.06 eV per atom and volumes by 1.7% on average. Its competing phases and elements may have used any of our builds. Put on one zero, their energies agreed within 0.13 meV per atom in nine of ten, but about one magnetic run in fifty ended in another state."}}, "run_times": {"relaxation_and_ground_state": ["The learned potential PET-OMat, first guess at the structure, which DFT may not use (16 atoms): 14 s on 4 vCPUs (Intel Xeon).", "r²SCAN+rVV10 single point (16 atoms, 20 k-points, spin-polarised): 35 s on 4 vCPUs (Intel Xeon).", "r²SCAN+rVV10 single point, 11 runs: from 12 s (16 atoms, 160 k-points, spin-polarised, light settings) to 58 s (32 atoms, 80 k-points, spin-polarised, light settings) on 16 vCPUs, summing to 6.7 min.", "r²SCAN+rVV10 relaxation (16 atoms, 120 k-points, spin-polarised, 6 steps): 52 s on 16 vCPUs (Intel Xeon).", "r²SCAN+rVV10 single point with band energies, 3 runs (16 atoms, 240 k-points, spin-polarised): from 37 s (bands at 7 k-points) to 67 s (bands at 41 k-points) on 16 vCPUs, summing to 2.4 min.", "Together these used 2.7 vCPU-hours."]}}